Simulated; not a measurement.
{"formula": "Bi2MnSnO6", "space_group": "R3", "property": "magnetocrystalline anisotropy and orbital moments", "method": {"name": "r²SCAN with spin–orbit coupling, in the projected form, by second variation", "program": "dft", "known_error": "On insulators with first-row d³ or high-spin d⁵ ions in our tests, it missed the measured anisotropy by up to 0.35 meV per magnetic atom. On eight of those in the DFT code, second variation missed by up to 0.13 meV, which was half of that crystal's measured value, and gave the wrong sign for one with a tiny anisotropy. r²SCAN has no unique form for spins that can tilt. On 60 random magnets with small cells, in the DFT code but with older PAW data and coarser k-meshes, the spin–orbit part in its multicollinear form, which we trust less, differed from the projected form's by a median of 21%, and had the other sign for 6. In the projected form, second variation came within 10% of self-consistent runs for 56 of the 58 of those that had both."}, "notes": ["These values belong to the calculated collinear order, which may well not be the real one, and another order would have others.", "With so heavy an element, second variation can be a third off a self-consistent result.", "The anisotropy is for 0 K, and includes the dipolar energy. We haven't tested the orbital moments against measurements.", "An element's sites are numbered as they come in the structure.", "The remaining notes are on the crystal's structure and ground state.", "In our tests on oxides, the gap in r²SCAN with a U missed measured ones by 0.5 eV on average, and was about as often too wide as too narrow.", "With spin–orbit coupling a gap in r²SCAN+U is usually too narrow, so it needn't be nearer the real one than the gap without.", "r²SCAN+U can choose the wrong magnetic order, or give one to a crystal that really has none."], "values": {"anisotropy_constant_MJ_per_m3": 0.027, "anisotropy_energy_meV_per_magnetic_atom": 0.023, "easy_axis": "[0.76 0.41 1]", "hard_axis": "[1 0.58 −0.09]", "direction_is_clear_of_the_known_error": false, "orbital_moments_μB": {"spins along [0.76 0.41 1]": {"Mn": 0.002}, "spins along [−0.11 1 0.01]": {"Mn": 0.003}}}, "structure": {"cell": {"a": 5.786, "c": 14.419}, "sites": [["Bi", "3a", 0, 0, 0], ["Bi", "3a", 0, 0, 0.4983], ["Mn", "3a", 0, 0, 0.2215], ["Sn", "3a", 0, 0, 0.7122], ["O", "9b", 0.095, 0.3506, 0.7767], ["O", "9b", 0.0969, 0.7238, 0.2787]], "relaxed_in": "r²SCAN+U (U = 1.7 eV on Mn)", "starting_structure": "a calculated one from the Alexandria database"}, "ground_state": {"method": "r²SCAN+U", "program": "dft", "energy_above_hull_meV_per_atom": 38, "magnetic_order": "antiferromagnetic"}, "notes_on_the_results": {"notes": ["In the calculated order, spins are opposed in 2/3 of the Mn–Mn pairs at 5.79 Å and in 2/3 at 5.85 Å. The real crystal's pattern can be another.", "Spin–orbit coupling is added to the collinear state by second variation. In r²SCAN the spin moments within atomic spheres are Mn ±4.14, O2 ±0.03 μB. This calculation leaves out the U, so its moments and gap differ from the ground state's. Without spin–orbit coupling, and on a rough k-mesh, the gap is about 2.0 eV.", "The easiest direction comes out as [0.76 0.41 1]. Spins along [−0.11 1 0.01] cost 0.0235 meV per magnetic atom more, and along [1 0.58 −0.09], the hardest, 0.0750. The barrier between the first two is K = 0.0270 MJ/m³, to within about 0.0004 from the k-points and their smearing. K is less than semilocal functionals usually miss by in an insulator, so which direction is easier isn't settled. The order has less symmetry than the crystal, and this is for the domain whose spins are reversed by the shortest step along [110] and kept by that along b.", "In meV per magnetic atom, the energy along [−0.11 1 0.01] less that along [0.76 0.41 1] is made of +0.0310 from spin–orbit coupling in second variation and −0.0075 from the dipolar fields between the atoms (without a sample's shape). Half the change in each element's spin–orbit energy is Bi +0.0148, Mn +0.0221, Sn −0.0083, O +0.0025. That splits what two elements cause together equally between them, and would add up to the first part if second order were exact.", "Orbital moments are means over a site's atoms, projected on orthogonalised (Löwdin) atomic orbitals, in second variation, and positive where parallel to the atom's spin.", "The dipolar part is summed over the spin density of the run without spin–orbit coupling. It leaves out each atom's field on itself, taking an atom to be all the points that lie nearest to it. With touching spheres as the atoms, it would be −0.0004 meV per magnetic atom, in place of −0.0075.", "In its projected form, r²SCAN sees the spin density only along the direction that is being tested, so a tilt of the spins away from that direction has no exchange field.", "The finest k-mesh has 256 points, with a smearing of 0.05 eV. The directions are compared by their free energies at that smearing. The PAW data and the cutoff, of 594 eV, are the defaults of the DFT code."]}, "run_times": {"this_property": ["r²SCAN single point (20 atoms, 32 k-points, spin-polarised): 29 s on 4 vCPUs (Intel Xeon).", "NumPy and SciPy, dipolar sum over the spin density: 8 s on 4 vCPUs (Intel Xeon).", "r²SCAN single point with force-theorem magnetic anisotropy, continued from the converged state, 2 runs (20 atoms, 32 k-points, spin-polarised): 2.1 min and 6.2 min (256-point k-mesh for the non-self-consistent bands) on 4 vCPUs (Intel Xeon).", "Together these used 35 vCPU-minutes."]}}